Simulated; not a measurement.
{"formula": "RbKIn2Pb2", "space_group": "P4mm", "property": "band gap", "method": {"name": "HSE06, without phonons or spin–orbit coupling", "program": "dft", "known_error": "In our tests HSE06 closed several narrow gaps, of up to 0.3 eV, and an optical one of 0.75 eV. A zero can also be false where the real crystal has a lower symmetry."}, "structure": {"cell": {"a": 4.975, "c": 8.831}, "sites": [["Rb", "1a", 0, 0, 0], ["K", "1b", 0.5, 0.5, 0.3332], ["In", "2c", 0.5, 0, 0.6575], ["Pb", "1a", 0, 0, 0.4443], ["Pb", "1b", 0.5, 0.5, 0.8694]], "relaxed_in": "r²SCAN", "starting_structure": "a calculated one from the Open Quantum Materials Database"}, "values": {"band_gap_eV": 0.0, "band_gap_with_spin_orbit_eV": null}, "ground_state": {"method": "r²SCAN", "program": "dft", "energy_above_hull_meV_per_atom": 2, "band_gap_eV": 0.0, "band_gap_with_spin_orbit_eV": 0.0, "magnetic_order": "none"}, "notes_on_the_results": {"notes": ["HSE06 with spin–orbit coupling wasn't run, since so plain a metal would have no gap with it either.", "The remaining notes are on the crystal's structure and ground state.", "Spin–orbit coupling takes the ground state's density of states at the Fermi level from 0.21 to 0.07 per eV per atom."]}, "run_times": {"this_property": ["HSE06 single point with band energies (6 atoms, 64 k-points, bands at 9 k-points): 26 s on 16 vCPUs (Intel Xeon)."]}}